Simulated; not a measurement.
{"formula": "Na2Ca3HfO6", "space_group": "C2/m", "property": "spin–orbit splittings at the band edges", "method": {"name": "r²SCAN with spin–orbit coupling", "program": "dft", "known_error": "In our tests on 11 semiconductors with no atom heavier than tellurium, r²SCAN's split-off energies were typically 5% under the measured ones (in Carrier and Wei, arXiv:cond-mat/0403409), while its gaps are usually too narrow, and its spin splittings have had only one test against measurement (Sakano et al., arXiv:1205.3005)."}, "notes": ["The bands, and so the gap, were made self-consistent with spin–orbit coupling, with no atom moved.", "The crystal has an inversion, which with time reversal keeps every level twofold, so no band's spins are split.", "Coordinates of k are in the reciprocal axes of the conventional cell.", "The remaining notes are on the crystal's structure and ground state.", "The gap in r²SCAN is typically 20 to 30% too narrow, by our tests."], "structure": {"cell": {"a": 5.818, "b": 9.985, "c": 5.668, "beta": 110.29}, "sites": [["Na", "4g", 0, 0.1653, 0], ["Ca", "2c", 0, 0, 0.5], ["Ca", "4h", 0, 0.3286, 0.5], ["Hf", "2b", 0, 0.5, 0], ["O", "4i", 0.286, 0, 0.2365], ["O", "8j", 0.2287, 0.3512, 0.2429]], "relaxed_in": "r²SCAN", "starting_structure": "a calculated one from the Alexandria database"}, "values": {"r²SCAN_gap_without_the_coupling_eV": 4.57, "r²SCAN_gap_with_the_coupling_eV": 4.55, "valence_top_at": "Γ", "conduction_bottom_at": "zone-boundary point k = (0, 1, 0)", "valence_split_off_energy_eV": 0.061, "valence_spin_splitting_meV": 0, "valence_spin_splitting_coefficient_α_eV_Å": 0, "conduction_spin_splitting_meV": 0, "conduction_spin_splitting_coefficient_α_eV_Å": 0}, "ground_state": {"method": "r²SCAN", "program": "dft", "energy_above_hull_meV_per_atom": 31, "magnetic_order": "none"}, "notes_on_the_results": {"notes": ["Without the coupling, the valence edge at Γ has three levels within 103 meV. With it, the second pair of levels there lies 49 meV lower than the first, and the third 125 meV lower. That fits one threefold level which the crystal field has split, with a split-off energy of 61 meV, though the levels' orbitals weren't examined.", "Without the coupling, the conduction edge isn't a threefold level that lies clear of the other bands, so it gets no split-off energy."]}, "run_times": {"this_property": ["r²SCAN+SOC single point with band energies (12 atoms, 4×4×4 k-mesh, with a search for the band edges over many further k-points): 14 s on 16 vCPUs (Intel Xeon)."]}}